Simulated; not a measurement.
{"formula": "Mg2(PO4)Cl", "space_group": "Pna2_1", "property": "Seebeck coefficient against doping and temperature", "of": {"carriers": "holes"}, "method": {"name": "Boltzmann equation at a constant relaxation time, on r²SCAN's bands with spin–orbit coupling", "program": "The DFT code and BoltzTraP2 26.3.1", "known_error": "In our only tests with gaps over 1 eV in r²SCAN, on three oxides and TiCoSb, whose gaps reach 2.2 eV, it fell short of all 14 measured coefficients, typically by a third. Our checks add no k-points between the lines that a note describes, so a value can occasionally be off by several times what they show, above all where many bands cross near an edge, as in a supercell."}, "notes": ["Each mass is that of one parabolic band with as many holes and the same conductivity or Seebeck coefficient.", "The values without an axis are for grains of all orientations side by side.", "While one sign of carrier conducts, the coefficient depends on how the relaxation time changes with energy, and not on its length. The second set of values has scattering in proportion to the density of states, which in doped crystals missed measurements by more, nearly always falling short, and sometimes had the wrong sign.", "Doping only moves the Fermi level in the static crystal's bands, which is crude at 10²¹ per cm³. Phonon drag and polarons are left out, and whether the crystal can be so doped or so heated isn't calculated.", "The remaining notes are on the crystal's structure and ground state.", "The gap in r²SCAN is typically 20 to 30% too narrow, by our tests."], "caution": "Some of these results are doubtful; see the notes after them.", "values": {"net_doping_per_cm3": [1e+18, 1e+19, 1e+20, 1e+21], "seebeck_coefficient_microvolt_per_K": {"300 K": [823, 624, 426, 226], "600 K": [862, 664, 466, 266], "900 K": [881, 682, 484, 284]}, "seebeck_coefficient_with_scattering_by_density_of_states_microvolt_per_K": {"300 K": [866, 668, 470, 276], "600 K": [907, 709, 510, 310], "900 K": [910, 711, 512, 311]}, "seebeck_coefficient_by_axis_microvolt_per_K": {"a": {"300 K": [825, 627, 428, 224], "600 K": [839, 641, 442, 240], "900 K": [863, 665, 466, 266]}, "b": {"300 K": [821, 622, 424, 224], "600 K": [848, 650, 451, 250], "900 K": [864, 665, 466, 266]}, "c": {"300 K": [823, 624, 426, 230], "600 K": [892, 693, 495, 297], "900 K": [903, 705, 506, 306]}}, "conductivity_over_relaxation_time_1e18_per_ohm_m_s": {"300 K": [0.00098, 0.0098, 0.098, 0.93], "600 K": [0.00076, 0.0076, 0.076, 0.74], "900 K": [0.00067, 0.0067, 0.067, 0.65]}, "conductivity_over_relaxation_time_by_axis_1e18_per_ohm_m_s": {"a": {"300 K": [0.00077, 0.0077, 0.077, 0.75], "600 K": [0.00054, 0.0054, 0.053, 0.51], "900 K": [0.00042, 0.0042, 0.042, 0.41]}, "b": {"300 K": [0.0012, 0.012, 0.12, 1.1], "600 K": [0.00087, 0.0087, 0.087, 0.84], "900 K": [0.00071, 0.0071, 0.071, 0.68]}, "c": {"300 K": [0.00098, 0.0098, 0.097, 0.9], "600 K": [0.00087, 0.0087, 0.087, 0.86], "900 K": [0.00087, 0.0087, 0.087, 0.87]}}, "fermi_level_below_the_valence_band_top_eV": {"300 K": [-0.21, -0.15, -0.09, -0.02], "600 K": [-0.44, -0.32, -0.2, -0.08], "900 K": [-0.69, -0.51, -0.33, -0.14]}, "conductivity_mass_in_electron_masses": {"300 K": [29, 29, 29, 30], "600 K": [37, 37, 37, 38], "900 K": [42, 42, 42, 43]}, "seebeck_mass_in_electron_masses": {"300 K": [13, 13, 13, 12], "600 K": [8.7, 8.7, 8.7, 8.3], "900 K": [6.7, 6.7, 6.7, 6.4]}, "highest_power_factor_over_relaxation_time_1e10_W_per_m_K2_s": {"300 K": 4.7, "600 K": 5.2, "900 K": 5.3}, "doping_at_that_power_factor_per_cm3": {"300 K": 1e+21, "600 K": 1e+21, "900 K": 1e+21}, "seebeck_coefficient_at_that_power_factor_microvolt_per_K": {"300 K": 226, "600 K": 266, "900 K": 284}, "gap_of_these_bands_eV": 6.03}, "structure": {"cell": {"a": 10.961, "b": 7.913, "c": 4.812}, "sites": [["Mg", "4a", 0.1213, 0.0978, 0], ["Mg", "4a", 0.1276, 0.6644, 0.007], ["P", "4a", 0.167, 0.88, 0.4516], ["O", "4a", 0.0425, 0.8781, 0.2945], ["O", "4a", 0.1521, 0.8808, 0.7679], ["O", "4a", 0.2305, 0.0405, 0.3457], ["O", "4a", 0.2335, 0.7215, 0.3465], ["Cl", "4a", 0.0623, 0.3775, 0.2544]], "relaxed_in": "r²SCAN", "starting_structure": "a calculated one from the Materials Project"}, "ground_state": {"method": "r²SCAN", "program": "dft", "energy_above_hull_meV_per_atom": 3, "magnetic_order": "none"}, "notes_on_the_results": {"notes": ["The holes are so heavy that they may hop rather than move in bands, which the calculation assumes.", "The bands have a gap of 6.03 eV, against a gap of 6.03 eV without spin–orbit coupling.", "Within 0.3 eV of their top, the valence bands have maxima at the zone-boundary point k = (0, 0.5, 0.5) (one valley), at the zone-boundary point k = (0, 0.5, 0) (one valley, 0.02 eV lower), at the zone-boundary point k = (0.5, 0, 0.5) (one valley, in one spin–orbit branch, 0.03 eV lower) and at the zone-boundary point k = (0.5, 0, 0.5) (one valley, shared by 2 bands, 0.05 eV lower). Here k is in the reciprocal axes of the conventional cell. Valleys with a barrier of under 15 meV between them count as one. Where the coupling parts the spins, a valley that is named for a point may lie beside it. Where two bands cross, the interpolation can make the crossing look like a valley.", "The sums count the calculated bands' states within 1.2 eV of the band edges, with BoltzTraP2's limit on the Fermi function's argument (fd._FD_XMAX) set to 60. For the second set, our script finds the mean squared velocity at each energy in bins of 0.005 meV, on up to eight randomly shifted k-meshes.", "BoltzTraP2 interpolated the bands from 212 k-points that symmetry leaves distinct, and misses further points near the edges by about 1 meV. The crystal's lattice planes lie up to 11.0 Å apart, so each k-point near a band edge was put on a line of 12 across the zone, at right angles to those planes. As a check, the sums were repeated with lines of half as many, and with a Fourier series that is smoother from one line to the next, each time with other random shifts. That changes the given tables of Seebeck coefficients and conductivities by 5% or less, with a coefficient's size taken as at least 86 μV/K and at most 500.", "The highest power factor is sought among the dopings of 10¹⁷ to 10²¹ per cm³ that give the coefficient the carriers' own sign, and leave the Fermi level within 0.5 eV of the gap. At 300, 600 and 900 K it is still rising at one of those limits."]}, "run_times": {"this_property": ["r²SCAN+SOC single point with band energies, 3 runs (32 atoms, 45 k-points): from 61 s (bands at 26 k-points) to 92 s (bands at 67 k-points) on 16 vCPUs (Intel Xeon), summing to 3.8 min.", "r²SCAN+SOC single point with band energies (32 atoms, 45 k-points, bands at 138 k-points): 7.0 min on 16 vCPUs (Intel Xeon).", "BoltzTraP2, band interpolation and Boltzmann transport, 3 runs (32 atoms, 44 bands): from 32 s (151 irreducible k-points) to 36 s (212 irreducible k-points) on 4 vCPUs (AMD EPYC), summing to 1.7 min.", "BoltzTraP2, band interpolation and search for valleys (32 atoms, 44 bands, 80 irreducible k-points): 2 s on 4 vCPUs (AMD EPYC).", "Together these used 3.0 vCPU-hours."]}}